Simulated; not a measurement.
{"series": "Adatoms on two layers of pseudomorphic Mo on Ta(110)", "what_changes": "the adatom", "about": "These values are gathered from the members' own records, and the series may have further members that aren't given here. A pair of members is compared in the methods that have both. The methods disagree on it if two put it in opposite orders, each by more than any stated margin, and it's otherwise too close to tell if one is within that margin. Signs are counted likewise. A percentage is null where the mean size is within the margin. Agreement between methods doesn't show that they're right.", "quantities": [{"quantity": "barrier for hopping, in the easiest direction, in eV", "methods_and_checks": ["Plane-wave PAW in the DFT code. Sites and paths were searched on a learned potential that was corrected to each member's first method, and were converged in every semilocal one, while any hybrid's values are single points. A barrier for hopping is the highest saddle on the lowest route that was found from the adatom's lowest site to a copy of it, less that site's energy. On flat faces, mostly of metals, r²SCAN+rVV10's barriers have a median error of 26% against 87 measurements, which misses our mark of 20%. No strained, capped, alloyed or partly covered metal was among them."], "members": [{"member": "Co", "r²SCAN+rVV10": 0.422, "PBEsol": 0.466, "RPBE": 0.414}, {"member": "Cu", "r²SCAN+rVV10": 0.32, "PBEsol": 0.327, "RPBE": 0.256}, {"member": "Mo", "r²SCAN+rVV10": 0.594, "PBEsol": 0.637, "RPBE": 0.579}, {"member": "Ru", "r²SCAN+rVV10": 0.626, "PBEsol": 0.642, "RPBE": 0.601}, {"member": "W", "r²SCAN+rVV10": 0.817, "PBEsol": 0.842, "RPBE": 0.786}], "agreement": {"margin": 0.02, "all methods": {"on_each_member's_sign": {"agree": 5, "disagree": 0}, "on_each_pair's_order": {"agree": 9, "disagree": 0, "too_close_to_tell": 1}}, "PBEsol against r²SCAN+rVV10": {"on_each_member's_sign": {"agree": 5, "disagree": 0}, "on_each_pair's_order": {"agree": 9, "disagree": 0, "too_close_to_tell": 1}, "mean_difference": 0.027, "mean_absolute_difference_as_percent_of_the_mean_size": 4.9, "mean_absolute_difference_in_changes_between_members_as_percent_of_their_mean_size": 8.4}, "RPBE against r²SCAN+rVV10": {"on_each_member's_sign": {"agree": 5, "disagree": 0}, "on_each_pair's_order": {"agree": 10, "disagree": 0}, "mean_difference": -0.0286, "mean_absolute_difference_as_percent_of_the_mean_size": 5.1, "mean_absolute_difference_in_changes_between_members_as_percent_of_their_mean_size": 10.7}}}, {"quantity": "adsorption energy, in eV", "methods_and_checks": ["Plane-wave PAW in the DFT code. Sites and paths were searched on a learned potential that was corrected to each member's first method, and were converged in every semilocal one, while any hybrid's values are single points. An adsorption energy is from the clean slab and the free atom, and is negative where the atom binds. Against 26 measured adsorption energies of metal atoms, nearly all on metals, r²SCAN+rVV10's median error is 26% (0.53 eV; always guessing the measured median gives 15%), and it binds too strongly in 21. That misses our mark of 10%."], "members": [{"member": "Co", "r²SCAN+rVV10": -4.096, "PBEsol": -5.006, "RPBE": -3.763}, {"member": "Cu", "r²SCAN+rVV10": -3.69, "PBEsol": -3.67, "RPBE": -2.862}, {"member": "Mo", "r²SCAN+rVV10": -4.603, "PBEsol": -5.725, "RPBE": -4.484}, {"member": "Ru", "r²SCAN+rVV10": -5.934, "PBEsol": -6.941, "RPBE": -5.512}, {"member": "W", "r²SCAN+rVV10": -6.344, "PBEsol": -7.231, "RPBE": -5.954}], "agreement": {"margin": 0.02, "all methods": {"on_each_member's_sign": {"agree": 5, "disagree": 0}, "on_each_pair's_order": {"agree": 10, "disagree": 0}}, "PBEsol against r²SCAN+rVV10": {"on_each_member's_sign": {"agree": 5, "disagree": 0}, "on_each_pair's_order": {"agree": 10, "disagree": 0}, "mean_difference": -0.781, "mean_absolute_difference_as_percent_of_the_mean_size": 16.0, "mean_absolute_difference_in_changes_between_members_as_percent_of_their_mean_size": 33.6}, "RPBE against r²SCAN+rVV10": {"on_each_member's_sign": {"agree": 5, "disagree": 0}, "on_each_pair's_order": {"agree": 10, "disagree": 0}, "mean_difference": 0.418, "mean_absolute_difference_as_percent_of_the_mean_size": 8.5, "mean_absolute_difference_in_changes_between_members_as_percent_of_their_mean_size": 21.1}}}]}